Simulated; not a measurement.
{"fragment": "SiHCl2", "formula": "SiHCl2", "covered_by": "CO*, 10 in the cell, or 8.6 a nm²", "face": "NiSi(111)", "about": "Part of a network of reactions for the thermal atomic layer deposition of NiSi on itself. The slab was cut from the crystal at rev-vdW-DF2's lattice (a = 5.156, b = 3.364, c = 5.600 Å), and is 8.2 Å thick, with its lowest 57% of atoms held and Ni and Si outermost. In rev-vdW-DF2 it had the lowest surface energy, by only 1 to 3%, of 39 endings of 9 low-index faces that aren't polar, each in its smallest cell, at chemical potentials midway between those of the film's equilibria with its two neighbouring solids. In rev-vdW-DF2's tests of this slab with Cl, CO and an adatom, a finer k-mesh than the energies' moved an energy of adsorption by up to 0.01 eV (0.8%), a wider cell (where the site was the same) by 0.009 eV (0.7%), and more held layers by 0.03 eV (2.3%), where the percentages are of those energies' mean size.", "method": "Plane-wave PAW DFT in our DFT code. rev-vdW-DF2 made the structures and vibrations, from starts that learned potentials proposed, and r²SCAN+rVV10, optB88-vdW and RPBE are single points on those structures. optB88-vdW is close kin to rev-vdW-DF2, so their agreement shows little. RPBE has no dispersion, so it binds large fragments too weakly, to the slab and to each other. A star marks what is adsorbed. Energies are electronic, with no zero-point energy unless they say so. PET-MAD ran with D3 dispersion. The slab is Ni42Si48, with its lowest 51 atoms held, in a cell of 1.16 nm² by 25 Å, with a dipole correction. Its k-mesh is 2×2 shifted for structures and 3×3 shifted for energies, which are extrapolated from a Gaussian smearing of 0.2 eV. Each energy had a search for lower electronic states. rev-vdW-DF2's also tested for a magnet, and the other methods have spin only where it found one. In a bond or a structure the slab's atoms are marked (s) and the layer's (l), and z is from the slab's highest atom under the layer alone. Atoms count as bonded within 1.22 times the sum of their covalent radii plus 0.1 Å, and hollows of different stacking aren't told apart. Wavenumbers are with the slab held still, so by the reduced mass the stretch of a bond to one of its atoms is too low, by up to about half where that atom is much the lighter. The layer is held still too, so the stretch of a heavy atom's bond to one of its light atoms can be several times too low. The layer's copies are spectators, and whatever the equation names is added to them. Every structure has that same count, which stay whole on the slab but are arranged anew, and its energy is taken against the layer alone, as its own search arranged it, which needn't be the lowest way. What is added can squeeze the spectators into the rest of a small cell, which can cost more than on a wide face at this coverage. Only a metal atom that is added, bare or in a complex, may bond to spectators, and not if one of its ligands is their like. Any other bond to one counts as another species, and so as another step. Whether such a layer would form, or last at a process's temperature, isn't tested here.", "the_layer_alone_in_rev-vdW-DF2": {"copies_by_their_bonds": {"C to 1 Ni": 6, "C to 2 Si": 2, "C to 1 Ni and 3 Si; O to 1 Si": 2}, "it_rebuilds_the_face": "It moves atoms of the slab by up to about 0.8 Å."}, "known_errors": ["Against 9 binding energies of H, O and small molecules on Ru, Rh and Ir, derived from measurements, the mean absolute error was 0.33 eV (29% of the mean size) in rev-vdW-DF2, 0.49 (43%) in r²SCAN+rVV10, 0.33 (29%) in optB88-vdW and 0.29 (25%) in RPBE. In rev-vdW-DF2, all of them were too strong. RPBE's error is mostly that of NH₃ and two alkanes, which it binds too weakly or not at all. In rev-vdW-DF2, 7 differences between them of over 0.2 eV (0.61 on average) were 25% off, and 100% had the right sign. So rev-vdW-DF2 missed our pass mark (0.2 eV and 25%, with differences under 50% off and 85% right in sign). Trends between faces are barely tested. No measured case had a halogen, a precursor or a large ligand, or was on Mo or a compound.", "That check is of clean faces. Among spectators only two values were checked, water's binding among O on Ru and CO's barrier to burning among O on Rh (with 0.44 of a layer, against the measured 0.5), and the mean absolute error was 0.18 eV (20% of the mean size) in rev-vdW-DF2, 0.33 (37%) in r²SCAN+rVV10, 0.18 (21%) in optB88-vdW and 0.27 (30%) in RPBE. These are too few for a pass.", "A lower arrangement may exist. A fragment that is no step's reactant has seldom had such a start.", "Of 161 random states and tops on covered faces, a search twice as long from another seed found one lower by over 0.1 eV for 29 (18%), by 1.12 eV at most, and only a higher one for 25. It found one for 1 of the 2 that had none.", "In 14 random cases with no spin in the narrower cells, VASP's r²SCAN+rVV10 gave the saddles' heights over their two ends within 0.008 eV of this program's on average (1.0% of their mean size), and 0.04 eV at worst."], "search": "The learned potential PET-MAD relaxed 118 starts, and then 64 changes to the lowest. Some were set aside, as it bonded to a spectator (18 starts); two spectators came within bonding distance (10 starts); a spectator rose out of contact with the slab (2 starts). Another learned potential relaxed the lowest again. DFT relaxed 4 of the proposed structures.", "reaction": "2 HCl(g) + SiH4(g) → SiHCl2* + 2.5 H2(g)", "its_energy_eV": {"covered": {"rev-vdW-DF2": -1.74, "r²SCAN+rVV10": -1.8, "optB88-vdW": -1.89, "RPBE": -0.28, "range": "1.61 eV, 113% of their mean size (0.15 eV without RPBE)", "signs": "agree"}, "clean": {"rev-vdW-DF2": -2.65, "r²SCAN+rVV10": -2.81, "optB88-vdW": -2.76, "RPBE": -1.89}}, "rise_from_the_clean_face_eV": {"rev-vdW-DF2": 0.91, "r²SCAN+rVV10": 1.01, "optB88-vdW": 0.87, "RPBE": 1.61, "range": "0.74 eV, 67% of their mean size (0.14 eV without RPBE)", "signs": "agree"}, "in_rev-vdW-DF2": {"bonded": "Si to 1 Si", "bonded_on_the_clean_face": "Si to 1 Si", "bonds_to_the_slab_Å": {"Si2–Si(s)": [2.38]}, "own_bonds_Å": {"Cl1–Si2": 2.06, "Si2–H3": 1.48, "Si2–Cl4": 2.06}, "bader_charge_e": 0.01, "bader_charges_e": {"Cl1": -0.72, "Si2": 2.05, "H3": -0.6, "Cl4": -0.72}, "work_function_eV": {"the_layer_alone": 5.61, "with_it": 5.62}, "wavenumbers_cm-1": "67 71 90 110 115 202 276 509 559 751 778 2209", "to_the_nearest_spectators_Å": ["Cl4–O(l) 2.94", "Cl1–O(l) 2.96", "Si2–C(l) 3.21"], "structure_Å": "Cl1 0.00 0.00 2.70; Si2 0.99 -1.76 2.33; H3 2.19 -1.74 3.18; Cl4 -0.17 -3.33 2.99; Si(s) 1.55 -1.98 0.03; O(l) -1.28 -5.79 1.83; O(l) 1.08 2.67 2.01; C(l) 2.91 -4.22 1.56"}, "run_times": ["a search for a fragment's layers with the learned potential PET-MAD (132 atoms): 4,384 s on 16 vCPUs (AMD EPYC).", "anneals by molecular dynamics, and relaxations with a learned potential, and not DFT (110 atoms): 133 s on one shared H100.", "relaxations with a learned potential, and not DFT, 2 runs (110 to 114 atoms): 2 s each on one shared H100.", "rev-vdW-DF2 relaxation of a slab in our DFT code, 9 runs (110 to 114 atoms): 96 to 314 s each on 16 vCPUs (AMD EPYC, Intel Xeon).", "rev-vdW-DF2 single point on a slab in our DFT code, with a search for lower electronic states, 3 runs (110 to 114 atoms): 34 to 464 s each on 16 vCPUs (AMD EPYC, Intel Xeon).", "a search for a fragment's poses with the learned potential PET-MAD (94 atoms): 469 s on 16 vCPUs (AMD EPYC).", "a search for a fragment's poses among spectators with the learned potential PET-MAD (114 atoms): 514 s on 16 vCPUs (AMD EPYC).", "r²SCAN+rVV10 single point on a slab in our DFT code, with a search for lower electronic states, 2 runs (110 to 114 atoms): 182 to 203 s each on 16 vCPUs (AMD EPYC).", "optB88-vdW single point on a slab in our DFT code, with a search for lower electronic states, 2 runs (110 to 114 atoms): 72 to 83 s each on 16 vCPUs (AMD EPYC).", "RPBE single point on a slab in our DFT code, with a search for lower electronic states, 2 runs (110 to 114 atoms): 45 to 67 s each on 16 vCPUs (AMD EPYC).", "rev-vdW-DF2 force constants of an adsorbate by finite differences in our DFT code (114 atoms): 726 s on 16 vCPUs (Intel Xeon)."]}